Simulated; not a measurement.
{"formula": "C7H5NO5Sr", "space_group": "P-1", "property": "spin–orbit splittings at the band edges", "method": {"name": "r²SCAN with spin–orbit coupling", "program": "dft", "known_error": "In our tests on 11 semiconductors with no atom heavier than tellurium, r²SCAN's split-off energies were typically 5% under the measured ones (in Carrier and Wei, arXiv:cond-mat/0403409), while its gaps are usually too narrow, and its spin splittings have had only one test against measurement (Sakano et al., arXiv:1205.3005)."}, "notes": ["The bands, and so the gap, were made self-consistent with spin–orbit coupling, with no atom moved.", "The crystal has an inversion, which with time reversal keeps every level twofold, so no band's spins are split.", "Coordinates of k are in the reciprocal axes of the conventional cell.", "The remaining notes are on the crystal's structure and ground state.", "The gap in r²SCAN+rVV10 is typically 20 to 30% too narrow, by our tests."], "structure": {"cell": {"a": 6.377, "b": 6.771, "c": 9.953, "alpha": 94.79, "beta": 92.14, "gamma": 118.1}, "sites": [["Sr", "2i", 0.1872, 0.3731, 0.1173], ["C", "2i", 0.0859, 0.8248, 0.1953], ["C", "2i", 0.1693, 0.8041, 0.3348], ["C", "2i", 0.1934, 0.9584, 0.4428], ["C", "2i", 0.2449, 0.925, 0.5726], ["C", "2i", 0.2754, 0.6069, 0.474], ["C", "2i", 0.2863, 0.7446, 0.5895], ["C", "2i", 0.35, 0.7045, 0.7279], ["O", "2i", 0.0493, 0.9884, 0.181], ["O", "2i", 0.0533, 0.6724, 0.1026], ["O", "2i", 0.298, 0.7976, 0.8282], ["O", "2i", 0.4577, 0.2565, 0.9651], ["O", "2i", 0.4516, 0.586, 0.735], ["N", "2i", 0.213, 0.6311, 0.3497], ["H", "2i", 0.1687, 0.1004, 0.4225], ["H", "2i", 0.2548, 0.0372, 0.6598], ["H", "2i", 0.3155, 0.4697, 0.4838], ["H", "2i", 0.377, 0.1166, 0.9048], ["H", "2i", 0.4472, 0.7714, 0.9645]], "relaxed_in": "r²SCAN+rVV10", "starting_structure": "a measured one from the Crystallography Open Database"}, "values": {"r²SCAN_gap_without_the_coupling_eV": 3.38, "r²SCAN_gap_with_the_coupling_eV": 3.38, "valence_top_at": "near k = (0.29, 0.17, 0.17)", "conduction_bottom_at": "near k = (0.04, −0.5, 0.54)", "valence_spin_splitting_meV": 0, "valence_spin_splitting_coefficient_α_eV_Å": 0, "conduction_spin_splitting_meV": 0, "conduction_spin_splitting_coefficient_α_eV_Å": 0}, "ground_state": {"method": "r²SCAN+rVV10", "program": "dft", "energy_above_hull_meV_per_atom": 161, "magnetic_order": "none"}, "notes_on_the_results": {"notes": ["Without the coupling, neither edge is a threefold level that lies clear of the other bands, so no split-off energy is given."]}, "run_times": {"this_property": ["r²SCAN single point, 2 runs (38 atoms): 9 s (32 k-points) and 18 s (120 k-points) on 16 vCPUs (AMD EPYC).", "r²SCAN single point with band energies, 3 runs (38 atoms, 32 k-points): from 8 s (bands at 15 k-points) to 21 s (bands at 104 k-points) on 16 vCPUs (AMD EPYC), summing to 40 s.", "r²SCAN+SOC single point with band energies (38 atoms, 32 k-points, with a search for the band edges over many further k-points): 23 s on 16 vCPUs (AMD EPYC).", "Together these used 24 vCPU-minutes."]}}